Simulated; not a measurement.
{"formula": "La2Pd3Si2", "space_group": "C2/m", "property": "orbital make-up of the electronic states", "method": {"name": "r²SCAN, with Löwdin's projections of the states", "program": "our DFT code", "known_error": "In our tests on 61 crystals, our DFT code and VASP agreed within 0.05 eV on a centre and 1 point on a share nine times in ten, but another choice of orbitals often changes a share by 10 to 60% of itself, and typically moves a centre by 0.1 eV, or by 0.3 for an early metal's d and 0.7 for a metal's p."}, "notes": ["Our DFT code projects the states on free atoms' orbitals, made orthogonal by Löwdin's method, and our own script averages over energy, so counts and shares are approximate.", "A shell's centre is the mean energy of the middle 80% of its filled states, over all its element's atoms, and its marks are the means around their 10% and 90% points. Its count includes its share of the bonds, so a formally empty shell has one too.", "Energies are from the Fermi level, and states are counted down to −12 eV, or −17 for La 5d and Si 3p. A shell may have gaps between its marks, so its centre is a mean and needn't be a level. Weight in a distant band can pull a mark far out, and the centre too.", "Densities of states are of both spins, and are converged to about 5%, except beside narrow peaks and in dips. Those at the Fermi level are averaged over about 0.1 eV, so beside a steep edge they take in its tail.", "The rest of the states lies in shells that aren't named, such as most elements' outer s, or in no orbital, as between the atoms. Most metals' empty p shells aren't projected on, so their neighbours' counts and shares take in part of that weight.", "The d shell of La is wide enough to take in part of the neighbours' states, so its weight in the filled states and at the Fermi level can be too high.", "The f shell of La is empty in the free atom, so its count is mixed in from other states, and its weight in the filled states and at the Fermi level depends much on the projection."], "structure": {"cell": {"a": 10.974, "b": 3.982, "c": 7.17, "beta": 115.79}, "sites": [["La", "4i", 0.3691, 0, 0.2332], ["Pd", "2a", 0, 0, 0], ["Pd", "4i", 0.144, 0, 0.4267], ["Si", "4i", 0.3505, 0, 0.7765]], "relaxed_in": "r²SCAN", "starting_structure": "a calculated one from the Alexandria database"}, "values": {"filled_shells": {"La 5d": {"electrons_per_atom": 2.2, "centre_eV": -2.25, "lower_mark_eV": -6.5, "upper_mark_eV": -0.3}, "La 4f": {"electrons_per_atom": 0.2, "centre_eV": -1.91, "lower_mark_eV": -4.8, "upper_mark_eV": -0.3}, "Pd 4d": {"electrons_per_atom": 9.2, "centre_eV": -3.49, "lower_mark_eV": -5.0, "upper_mark_eV": -2.0}, "Si 3p": {"electrons_per_atom": 2.8, "centre_eV": -3.02, "lower_mark_eV": -5.4, "upper_mark_eV": -0.6}}, "states_at_the_fermi_level_per_eV_per_atom": 0.51, "mean_states_per_eV_per_atom_in_ranges_from_the_fermi_level": {"−1.5 to 0 eV": 0.58, "−0.3 to 0 eV": 0.5, "0 to 0.3 eV": 0.48, "0 to 1.5 eV": 0.55}, "shares_at_the_fermi_level_percent": {"La 5d": 44, "Si 3p": 21, "Pd 4d": 15, "La 4f": 4, "the rest": 16}, "states_at_the_fermi_level_per_eV_per_atom_of_its_element": {"La 5d": 0.79, "La 4f": 0.07, "Pd 4d": 0.18, "Si 3p": 0.38}}, "ground_state": {"method": "r²SCAN", "program": "our DFT code", "energy_above_hull_meV_per_atom": 95, "magnetic_order": "none"}, "notes_on_the_results": {"notes": ["Within 1.5 eV of the Fermi level the density of states, per eV and atom and averaged over about 0.1 eV, is highest (0.68) at +1.20 eV. Within 1.5 eV of the Fermi level it is lowest (0.38) at +0.80 eV.", "The remaining notes are on the crystal's structure and ground state.", "Another structure of this formula, one built by analogy with a form of La₂Ni₃Si₂, in space group P2_1/c, lies 31 meV per atom below the crystal."]}, "run_times": {"this_property": ["Our DFT code, r²SCAN single point with density of states (7 atoms, 10×10×10 k-mesh, 18×18×18 k-mesh for the density of states): 76 s on 16 vCPUs (Intel Xeon)."]}}